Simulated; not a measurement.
{"property": "migration barrier, by several methods", "host": "BeO", "host_structure": "wurtzite", "defect": "interstitial Cu", "charge": 0, "unpaired_electrons": 1, "definition": "The highest point of the lowest path that was found on which the guest can travel without end in at least one direction, counted from the defect's lowest form (a form is a relaxed local minimum), at a fixed charge and spin. As for diffusion in equilibrium, the path needn't pass through that form, though a guest that starts there has to get out of it first. The guest may take a host atom's site while that atom stays beside it (within 3.3 Å for the lowest form, unless the path has a lower one, and about 4.6 Å on the way, or 0.3 Å more in the larger cell). It leaves out the energy to form the defect, and any trapping at others. That path is r²SCAN's, for travel within the (0 0 1) plane. A rough first look in r²SCAN tried the charges +2, +1 and 0. This one was taken as the lowest of those over part of the gap. It needn't be the stable one at a given Fermi level.", "in_every_method": "The structures are r²SCAN's, in fixed supercells on the host's r²SCAN lattice, and the other methods' values are at those. A method shares the doubts of those that it builds on. There is no zero-point, thermal or spin–orbit term, and the two functionals have no added dispersion term. The number of unpaired electrons is held.", "check_against_measurements": "The only measured barriers of interstitials in oxides were of H, Li and He in TiO₂, SnO₂ and In₂O₃. The methods agreed far better with each other than with those. The search can miss a lower form or path, which no later method would mend, and a measured barrier can include trapping or be along a harder direction.", "methods": [{"method": "r²SCAN", "program": "dft", "how": "Plane-wave PAW DFT, on the host's r²SCAN lattice, with the supercell fixed and all atoms free. Forms were relaxed from many starts and joined by climbing-image elastic bands, in r²SCAN at 420 eV, in 144 sites with one mean-value k-point. The search then went on from its low forms and hops in 432 sites with the Γ point. In all it took 130 relaxations and 125 bands in r²SCAN. r²SCAN's barrier is from single points on the deciding structures, at 520 eV with one mean-value k-point. Those runs were made earlier, and aren't among the times below.", "known_error": "It missed 5 measured barriers in oxides by 0.42 eV on average (at worst 1.16 too low).", "barrier_eV": 0.68}, {"method": "HSE06", "program": "dft", "how": "r²SCAN's value, plus the change from r²SCAN to HSE06 in self-consistent single points, in 144 sites at 520 eV with one mean-value k-point.", "known_error": "It missed 5 measured barriers in oxides by 0.44 eV on average (at worst 1.17 too low).", "barrier_eV": 0.76}, {"method": "RPA+ on r²SCAN's orbitals", "program": "dft", "how": "r²SCAN's value, plus the change from r²SCAN to exact exchange with random-phase correlation and a local short-range correction, evaluated once on r²SCAN's orbitals. That is for the whole cell of 144 sites at 500 eV, without the cores' correlation, at the one k-point (½, ½, 0).", "known_error": "It missed 5 measured barriers in oxides by 0.47 eV on average (at worst 1.16 too low). Another k-point moved its change by up to 0.24 eV in a test with a small gap, and by 0.03 or less in four others.", "doubts": ["Some of these results are doubtful; see the notes after them."], "barrier_eV": 0.75, "each_run_with_its_scf": ["25.6 minutes on 32 vCPUs, with 28 GiB", "26.2 minutes on 32 vCPUs, with 28 GiB"], "notes_on_the_results": {"doubts": ["The program warned of lost_moment, as given below."]}}, {"method": "RPA+ on HSE06's orbitals", "program": "dft", "how": "HSE06's value, plus the change from HSE06 to exact exchange with random-phase correlation and a local short-range correction, evaluated once on HSE06's orbitals. That is for the whole cell of 144 sites at 500 eV, without the cores' correlation, at the one k-point (½, ½, 0).", "known_error": "It missed 5 measured barriers in oxides by 0.47 eV on average (at worst 1.16 too low). Other k-points moved its change by up to 0.05 eV in five hops in Si and Ge.", "doubts": ["Some of these results are doubtful; see the notes after them."], "barrier_eV": 0.74, "each_run_with_its_scf": ["37.6 minutes on 32 vCPUs, with 39 GiB", "32.6 minutes on 32 vCPUs, with 39 GiB"], "notes_on_the_results": {"doubts": ["The program warned of lost_moment, as given below."]}}, {"method": "CCSD(T) embedded in RPA+", "program": "dft", "how": "The value in RPA+ on HSE06's orbitals, plus the change when coupled cluster with singles, doubles and perturbative triples replaces it for a region around the defect, in the same cell and at the same k-point. It keeps about 8 to 11 virtual natural orbitals for each occupied one, with an MP2 correction for more. The rest of the crystal stays in RPA+.", "known_error": "It missed 5 measured barriers in oxides by 0.46 eV on average (at worst 1.13 too low). A larger region or more virtual orbitals moved it by up to 0.03 eV in five simple closed-shell hops.", "why_null": "It wasn't run, since a region of whole shells, with all the nearest neighbours of the atoms that change, would have over about 33 occupied orbitals, the limit that was set for these machines' memory.", "barrier_eV": null}], "warnings_in_those_runs": {"lost_moment": "An atom or the cell lost its initial magnetic moment."}, "structures": {"about": "r²SCAN's places in the smaller cell, in Å, of the atoms near the change, at the minimum and then at the saddle, where like atoms are paired by nearness. The saddle needn't lie beside the minimum, so the arrows needn't show a single hop, and an atom's periodic image may be nearer to the guest than the place that is shown.", "unit_cell_ang": [[2.69, 0.0, 0.0], [-1.345, 2.33, 0.0], [0.0, 0.0, 4.37]], "supercell_ang": [[0.0, 9.319, 0.0], [-8.071, -4.66, 0.0], [0.0, 0.0, 13.109]], "atoms": ["Cu 0.00 0.00 0.00 → -0.85 0.88 -1.11", "Be 0.00 -1.41 1.42 → 0.10 -0.03 0.43", "O 0.00 1.84 -0.47 → 0.09 1.65 0.25", "Be 1.35 2.40 0.14 → 1.42 2.43 0.28", "O 0.00 -0.02 2.20 → 0.03 -0.02 2.00", "Be -1.34 2.40 0.14 → -1.34 2.46 0.33", "Be 0.00 1.65 -2.05 → -0.01 1.65 -2.67", "O 1.29 -2.24 1.90 → 1.35 -2.28 1.83", "O -1.29 -2.24 1.90 → -1.34 -2.31 1.86", "O 1.68 -0.83 -0.58 → 1.35 -0.73 -0.35", "O -1.68 -0.83 -0.58 → -1.35 -0.77 -0.15", "Be 1.48 -0.64 2.55 → 1.38 -0.75 2.42", "Be -1.48 -0.64 2.55 → -1.36 -0.75 2.40", "Be -1.40 -0.72 -2.12 → -1.37 -0.71 -2.32", "Be 0.00 1.61 2.39 → 0.03 1.63 2.31", "Be 0.00 -3.18 2.48 → 0.01 -3.06 2.36", "Be 1.34 -2.24 -0.03 → 1.35 -2.29 0.17", "Be -1.34 -2.24 -0.03 → -1.34 -2.31 0.21", "O -2.70 1.61 -0.38 → -2.73 1.62 -0.32", "O 0.00 0.06 -2.59 → 0.09 -0.08 -2.84", "Be -2.70 1.62 -2.04 → -2.69 1.61 -2.09", "O 1.34 2.37 1.82 → 1.45 2.44 1.94", "O -1.34 2.37 1.82 → -1.41 2.43 1.94", "O -1.36 2.40 -2.59 → -1.43 2.51 -2.77", "Be -2.75 0.05 0.12 → -2.72 0.03 0.24", "O 1.35 3.96 -0.37 → 1.36 3.94 -0.37", "O -1.35 3.96 -0.37 → -1.34 3.93 -0.37", "O 0.00 -3.11 -0.47 → 0.00 -3.06 -0.37", "O 1.37 2.40 -2.59 → 1.37 2.41 -2.65", "Be 2.75 0.05 0.12 → 2.69 0.07 0.17", "O -2.73 0.09 -2.63 → -2.77 0.03 -2.68", "Be 1.41 -0.72 -2.12 → 1.35 -0.73 -2.05", "O 2.70 1.61 -0.38 → 2.70 1.62 -0.37", "Be 0.00 4.70 0.13 → 0.01 4.70 0.17", "Be -1.35 3.94 -2.03 → -1.36 3.96 -2.05", "Be 1.35 3.94 -2.03 → 1.33 3.94 -2.02", "O 2.72 0.06 1.83 → 2.69 0.06 1.83", "O -2.71 0.06 1.83 → -2.70 0.07 1.88", "O 1.40 -0.72 4.12 → 1.37 -0.73 4.05", "O -1.40 -0.72 4.12 → -1.36 -0.73 4.04", "O 0.00 -3.07 4.06 → 0.01 -3.05 4.01", "Be 2.70 1.62 -2.04 → 2.67 1.61 -2.02", "O 0.00 -4.62 1.82 → 0.01 -4.61 1.83", "Be 2.70 -3.05 2.36 → 2.69 -3.05 2.35"]}, "run_times": ["r²SCAN single point, in the DFT code, 2 runs (145 atoms): 17 to 20 s each on 16 vCPUs (AMD EPYC).", "HSE06 single point, in the DFT code, 2 runs (145 atoms): 75 to 91 s each on 16 vCPUs (AMD EPYC).", "RPA+ single point on r²SCAN's orbitals, in the DFT code, 2 runs (145 atoms): 1,536 to 1,572 s each on 32 vCPUs (AMD EPYC).", "RPA+ single point on HSE06's orbitals, in the DFT code, 2 runs (145 atoms): 1,959 to 2,259 s each on 32 vCPUs (AMD EPYC)."]}